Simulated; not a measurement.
{"formula": "Ba3Sc2S6", "space_group": "I4/mmm", "property": "dielectric response", "method": {"name": "r²SCAN perturbation theory for the field, and r²SCAN+rVV10 finite displacements for the vibrations, at 0 K", "program": "dft", "known_error": "In our tests against measurements, in r²SCAN, electronic permittivities over 5, in transition metals' compounds, were typically 16% too high (12 crystals), and static ones under 20 in those compounds were 13% off (10, mostly measured at room temperature)."}, "notes": ["In our tests on crystals that have gaps under 1.5 eV and no Pb or Bi, the electronic permittivity was up to 40% off.", "The indices and the reflectance, at normal incidence, hold well below the gap and above the vibrations, and the polarisability is by Clausius and Mossotti's relation. A single permittivity is a mean over directions, and the single index and the reflectance follow from the mean electronic permittivity. The principal indices are listed lowest first, and the birefringence is their spread.", "Tensors have x along a and y in the plane of a and b, and a Born tensor is that of the atom at its site's listed position, with a row for each direction of the field. An element's sites are numbered in the structure's order.", "The listed frequencies are harmonic, at Γ and transverse, with each degenerate set given once. Stability away from Γ wasn't calculated.", "The remaining notes are on the crystal's structure and ground state.", "The gap in r²SCAN+rVV10 is typically 20 to 30% too narrow, by our tests."], "caution": "Some of these results are doubtful; see the notes after them.", "values": {"static_permittivity": 15.8, "electronic_permittivity": 5.28, "ionic_permittivity": 10.5, "refractive_index": 2.3, "principal_refractive_indices": [2.193, 2.348, 2.348], "birefringence": 0.155, "reflectance_below_the_gap": 0.155, "electronic_polarisability_Å3_per_formula_unit": 42.3, "static_permittivity_tensor": [[18.2, 0, 0], [0, 18.2, 0], [0, 0, 10.9]], "electronic_permittivity_tensor": [[5.51, 0, 0], [0, 5.51, 0], [0, 0, 4.81]], "born_charges_e": [{"site": "Ba1", "mean": 2.79, "tensor": [[2.36, 0, 0], [0, 2.36, 0], [0, 0, 3.65]]}, {"site": "Ba2", "mean": 2.58, "tensor": [[2.52, 0, 0], [0, 2.52, 0], [0, 0, 2.69]]}, {"site": "Sc", "mean": 3.63, "tensor": [[4.38, 0, 0], [0, 4.38, 0], [0, 0, 2.14]]}, {"site": "S1", "mean": -2.23, "tensor": [[-1.79, 0, 0], [0, -1.79, 0], [0, 0, -3.09]]}, {"site": "S2", "mean": -2.69, "tensor": [[-4.01, 0, 0], [0, -2.27, 0], [0, 0, -1.78]]}], "infrared_active_frequencies_cm-1": [68, 87, 113, 130, 135, 188, 229, 337, 390], "permittivity_that_each_adds": [1.76, 2.58, 0.21, 1.36, 0.01, 2.87, 0.19, 1.27, 0.27], "other_optical_frequencies_cm-1": [45, 90, 101, 127, 131, 135, 154, 190, 235, 335, 413], "highest_polar_longitudinal_frequency_cm-1": 426}, "structure": {"cell": {"a": 4.927, "c": 24.814}, "sites": [["Ba", "2a", 0, 0, 0], ["Ba", "4e", 0, 0, 0.1758], ["Sc", "4e", 0, 0, 0.3971], ["S", "4e", 0, 0, 0.301], ["S", "8g", 0, 0.5, 0.0826]], "relaxed_in": "r²SCAN+rVV10", "starting_structure": "a calculated one from the Alexandria database"}, "ground_state": {"method": "r²SCAN+rVV10", "program": "dft", "energy_above_hull_meV_per_atom": 55, "magnetic_order": "none"}, "notes_on_the_results": {"notes": ["The least direct gap is only 1.30 eV in r²SCAN+rVV10, whose gaps are usually too narrow, so the electronic permittivity and the figures that grow with it may be too large. In our tests r²SCAN's ε∞ was 7% above measurement in GaAs, but 29% in Cu₂O, whose band edge has d states.", "Of the 10.5 that the ions add to the mean permittivity, 2.87 comes from the vibration at 188 cm⁻¹ (kinetic energy 71% S and 24% Sc), 2.58 from that at 87 cm⁻¹ (70% S and 25% Ba) and 1.76 from that at 68 cm⁻¹ (94% Ba). The polar vibrations' mean frequency, weighted by what each adds and taken over inverse squares, is 107 cm⁻¹.", "The lowest optical vibration's kinetic energy is 76% Ba, 13% S and 11% Sc, and the highest one's 62% S and 38% Sc.", "The structure's symmetry forbids piezoelectricity.", "The remaining notes are on the crystal's structure and ground state.", "The crystal lies 55 meV per atom above another structure of this formula, one from our own calculations in space group R-3c."]}, "run_times": {"this_property": ["r²SCAN+rVV10 finite-difference Γ-point phonons with their ground state (11 atoms, 100 k-points): 44 s on 16 vCPUs (AMD EPYC).", "r²SCAN DFPT permittivity and Born charges with their ground state (11 atoms, 100 k-points, further k-points of its own for the field's response): 26 s on 16 vCPUs (AMD EPYC).", "Together these used 19 vCPU-minutes."]}}